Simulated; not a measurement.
{"formula": "Y4MgS5", "space_group": "I4/m", "property": "orbital make-up of the electronic states", "method": {"name": "r²SCAN, with Löwdin's projections of the states", "program": "our DFT code", "known_error": "In our tests on 61 crystals, our DFT code and VASP agreed within 0.05 eV on a centre and 1 point on a share nine times in ten, but another choice of orbitals often changes a share by 10 to 60% of itself, and typically moves a centre by 0.1 eV, or by 0.3 for an early metal's d and 0.7 for a metal's p."}, "notes": ["Our DFT code projects the states on free atoms' orbitals, made orthogonal by Löwdin's method, and our own script averages over energy, so counts and shares are approximate.", "A shell's centre is the mean energy of the middle 80% of its filled states, over all its element's atoms, and its marks are the means around their 10% and 90% points. Its count includes its share of the bonds, so a formally empty shell has one too.", "Energies are from the Fermi level, and states are counted down to −17 eV. A shell may have gaps between its marks, so its centre is a mean and needn't be a level. Weight in a distant band can pull a mark far out, and the centre too.", "Densities of states are of both spins, and are converged to about 5%, except beside narrow peaks and in dips. Those at the Fermi level are averaged over about 0.1 eV, so beside a steep edge they take in its tail.", "The rest of the states lies in shells that aren't named, such as most elements' outer s, or in no orbital, as between the atoms. Most metals' empty p shells aren't projected on, so their neighbours' counts and shares take in part of that weight.", "The d shell of Y is wide enough to take in part of the neighbours' states, so its weight in the filled states and at the Fermi level can be too high."], "structure": {"cell": {"a": 8.65, "c": 5.488}, "sites": [["Y", "8h", 0.1973, 0.4021, 0], ["Mg", "2a", 0, 0, 0], ["S", "2b", 0, 0, 0.5], ["S", "8h", 0.0956, 0.7153, 0]], "relaxed_in": "r²SCAN", "starting_structure": "a calculated one from the Alexandria database"}, "values": {"filled_shells": {"Y 4d": {"electrons_per_atom": 2.2, "centre_eV": null, "lower_mark_eV": null, "upper_mark_eV": -0.3}, "S 3p": {"electrons_per_atom": 4.8, "centre_eV": -5.52, "lower_mark_eV": -6.8, "upper_mark_eV": -4.5}}, "states_at_the_fermi_level_per_eV_per_atom": 0.34, "mean_states_per_eV_per_atom_in_ranges_from_the_fermi_level": {"−1.5 to 0 eV": 0.24, "−0.3 to 0 eV": 0.32, "0 to 0.3 eV": 0.42, "0 to 1.5 eV": 0.51}, "shares_at_the_fermi_level_percent": {"Y 4d": 80, "S 3p": 9, "the rest": 11}, "states_at_the_fermi_level_per_eV_per_atom_of_its_element": {"Y 4d": 0.67, "S 3p": 0.058}}, "ground_state": {"method": "r²SCAN", "program": "our DFT code", "energy_above_hull_meV_per_atom": 55, "magnetic_order": "none"}, "notes_on_the_results": {"notes": ["Part of Y 4d lies far down, among the s bands, which pull its lower mark down to −12.0 eV, and can pull its centre too, which comes out at −4.25 eV, so neither is given as a value.", "Within 1.5 eV of the Fermi level the density of states, per eV and atom and averaged over about 0.1 eV, is highest (0.76) at the upper end of that range. Within 1.5 eV of the Fermi level it is lowest (0.12) at the lower end of that range."]}, "run_times": {"this_property": ["Our DFT code, r²SCAN single point with density of states (10 atoms, 8×8×8 k-mesh, 14×14×14 k-mesh for the density of states): 25 s on 16 vCPUs (Intel Xeon)."]}}